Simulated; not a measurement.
{"formula": "ScCu", "space_group": "Pm-3m", "property": "a structure, formation energy and energy above competing phases from up to four learned potentials", "method": {"name": "a look by learned potentials, starting from the crystal as relaxed in r²SCAN", "program": "UPET 0.3.1; MACE 0.3.16; ASE 3.30", "run_in": "the learned potential PET-MAD", "as_run": ["Learned potentials relaxed the crystal again, with its symmetry kept, so the structure and all values here come from their relaxations and not from DFT's. They give no moments and no gap. This is PET-MAD's structure."], "in_general": "Up to four learned potentials, and not DFT, relax the crystal, its elements and its likeliest competing phases: PET-MAD 1.6 and PET-OMATPES, which learned r²SCAN, and PET-OMat and MACE-MPA-0, which learned PBE. The first that suits it gives the values. None has dispersion or tells magnetic orders apart. For nine in ten dense, nonmagnetic crystals, volume was within 1% of r²SCAN's, and energy above competing phases within 25 meV per atom. ASE relaxes each structure, and our own scripts compare their energies. A gas is taken as a solid, with a fixed correction to r²SCAN's gas in the potentials that learned that functional."}, "notes": ["potential | learned from | space group | volume (Å³ per atom) | formation energy (eV per atom) | height above the lowest mixture (meV per atom) | height above the formula's lowest other listed structure (meV per atom)", "Fixed settings of the potentials' relaxations of a crystal and its competing phases, unless a run says otherwise: BFGS moves the atoms and the cell together, in steps of up to 0.15 Å, until the forces are under 0.003 eV/Å or ten energies in a row lie within 0.04 meV per atom. It stops after 300 steps, or fewer in a cell of over 20 atoms, and has then settled only if its energy moved by under 2 meV per atom in the last fifth of those steps."], "structure": {"cell": {"a": 3.236}, "sites": [["Sc", "1a", 0, 0, 0], ["Cu", "1b", 0.5, 0.5, 0.5]], "relaxed_in": "r²SCAN", "starting_structure": "a measured one from the Crystallography Open Database"}, "values": {"volume_in_a_learned_potential_at_its_own_relaxed_structure_in_Å³_per_atom": 17.05, "formation_energy_in_a_learned_potential_at_its_own_relaxed_structures_in_eV_per_atom": -0.29, "energy_above_competing_phases_in_a_learned_potential_at_its_own_relaxed_structures_in_meV_per_atom": -29}, "notes_on_the_results": {"notes": ["Learned potentials relaxed the crystal again, with its symmetry kept, so the structure and all values here come from their relaxations and not from DFT's. They give no moments and no gap. This is PET-MAD's structure.", "Relaxed ScCu: space group Pm-3m, 2 atoms in the primitive cell, 17.05 Å³ per atom, 5.28 g/cm³", "{\"group\": \"Pm-3m\", \"cell\": {\"a\": 3.243}, \"sites\": [[\"Sc\", \"1a\", 0, 0, 0], [\"Cu\", \"1b\", 0.5, 0.5, 0.5]]}", "Neighbours: Sc has 8 Cu at 2.81 Å and 6 Sc at 3.24 Å. Cu has 8 Sc at 2.81 Å and 6 Cu at 3.24 Å.", "PET-MAD | r²SCAN | Pm-3m | 17.05 | −0.290 | −29 | −27", "PET-OMATPES | r²SCAN | Pm-3m | 17.05 | −0.266 | −40 | −23", "PET-OMat | PBE | Pm-3m | 17.17 | −0.275 | −31 | −18", "MACE-MPA-0 | PBE | Pm-3m | 17.33 | −0.276 | −33 | 0", "Each potential's energies are on its own scale. It relaxed the elements too, and the listed phases that were likeliest to compete: 7 compounds of other formulas and one other structure of this formula. In PET-MAD the energy above these competing phases is −29 meV per atom, which is the height above the mixture.", "In each potential, the lowest mixture is 65% Sc₇Cu₁₀ (structure by analogy, space group Cmce) and 35% Sc₂Cu (structure by analogy, space group Pnma), by atoms. In PET-MAD, PET-OMATPES and PET-OMat, the formula's lowest other listed structure is ScCu (structure by analogy, space group Pnma). In MACE-MPA-0, it is ScCu (structure by analogy, space group Pm-3m, relaxed from Pnma).", "Relaxing the crystal took 2 steps in PET-MAD, 0 steps in PET-OMATPES (from PET-MAD's result), 2 steps in PET-OMat and 2 steps in MACE-MPA-0."]}, "run_times": {"this_calculation": ["The learned potentials MACE-MPA-0, PET-MAD, PET-OMat and PET-OMATPES, relaxation in each, 13 runs: from 12 s (2 atoms) to 37 s (34 atoms) on 4 vCPUs, summing to 5.6 min."]}}